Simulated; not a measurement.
{"formula": "ZnGa2GeN4", "space_group": "I-42m", "property": "point defect", "of": {"defect": "Si on Ga's site"}, "method": {"name": "DD-RSH-CAM supercell at one k-point, with the atoms held where r²SCAN left them after a search in PBEsol, and corrected for its size", "program": "VASP 6.6.1, with our DFT code for the band gap and the permittivities, and pydefect 0.10.1 for the correction", "known_error": "Seventeen donors' levels were 0.19 eV from measured ones on average, but the six deeper than 0.1 eV were 0.4 off and the worst 1.7."}, "notes": ["Charges from +1 to −1 were calculated, in a supercell of 80 atoms whose images lie 10.0 Å apart. There, at one mean-value k-point, away from Γ, VASP relaxed nine defect structures with PBEsol, and then, with r²SCAN, the best at each charge that the defect held. A relaxation stops, often at its first step in the second functional, once it is predicted to gain under 4 meV more in the first or 8 meV in the second, and that gain is counted. One that runs out of steps may have up to 50 meV left. The size correction (after Kumagai and Oba) uses a static permittivity of 9.9 to 10.1 by axis.", "Only the nearest neighbours are listed, so longer bonds may be left out.", "A shallow level's depth isn't the hybrid's own, since the model takes its mass and permittivity from the study in r²SCAN.", "The remaining notes are on the crystal's structure and ground state.", "The gap in r²SCAN is typically 20 to 30% too narrow, by our tests."], "caution": "Some of these results are doubtful; see the notes after them.", "structure": {"cell": {"a": 4.524, "c": 8.867}, "sites": [["Zn", "2a", 0, 0, 0], ["Ga", "4d", 0, 0.5, 0.25], ["Ge", "2b", 0, 0, 0.5], ["N", "8i", 0.234, 0.234, 0.3748]], "relaxed_in": "r²SCAN", "starting_structure": "a calculated one from the Alexandria database"}, "values": {"host_band_gap_eV": 3.43, "stable_charges": [1, 0], "transition_levels": [{"charges": "+1/0", "above_valence_band_eV": 3.41, "below_conduction_band_eV": 0.03, "kind": "shallow donor"}]}, "ground_state": {"method": "r²SCAN", "program": "our DFT code", "energy_above_hull_meV_per_atom": 6, "magnetic_order": "none"}, "notes_on_the_results": {"notes": ["VASP then ran DD-RSH-CAM on two of the defect's structures and on the perfect cell, with the atoms held. Those are the states that were stable in r²SCAN or might become so, and the hybrid hasn't tested any other charge. The valence-band top is the perfect cell's highest level, moved by r²SCAN's step from its k-point to the true top, and the gap of 3.4 eV is DD-RSH-CAM's by our DFT code. DD-RSH-CAM's share of exact exchange falls from 100% at short range to 18% at long range, which is the inverse of the crystal's electronic permittivity, and is half way between at 0.3 Å.", "As the Fermi level rises through the gap, the defect's charge goes from +1 to 0. (+1/0) is shallow: no deeper state of its electron was found, and a hydrogen-like model with a calculated band mass of 0.19 free-electron masses binds it by roughly 0.026 eV. No negative state was found to be stable in the gap.", "Counting from the valence-band top, the study from r²SCAN's energies, in HSE06's gap of 3.0 eV, has (+1/0) shallow, about 0.026 eV from the conduction-band bottom by a hydrogen-like model.", "At a charge of +1, it has 4 N at 1.77 Å, where Ga had 4 N at 1.95 Å.", "In DD-RSH-CAM some of the charge is in a band at a charge of 0, so that state is left out.", "At a charge of −1 the extra electrons spread widely from each of the search's usual starting structures that settled in PBEsol, whose conduction band lies too low. So three distorted starting structures were relaxed again at a k-point where that band lies 1.04 eV higher. None gave a settled structure with those electrons localised in the gap. A DX centre isn't ruled out.", "These further numbers aren't settled. A state at a charge of 0 isn't counted, since some of the charge is in a band. If it is counted, then by DD-RSH-CAM's own states, at +1 and 0, (+1/0) lies 0.46 eV inside the conduction band. The energy of so spread an electron depends on the cell. At its one k-point, the perfect crystal's lowest empty level lies 1.05 eV above the conduction-band bottom, and the electron gains up to 0.33 eV by exchange with itself."]}, "run_times": {"this_property": ["Our DFT code, r²SCAN DFPT permittivity and Born charges with their ground state (8 atoms, 147 k-points, further k-points of its own for the field's response): 20 s on 4 vCPUs (AMD EPYC).", "Our DFT code, RPA@r²SCAN dielectric matrix at one q-point with its ground state (8 atoms, 9 k-points, 815 empty bands, 150 eV screening cutoff): 16 s on 4 vCPUs (AMD EPYC).", "Our DFT code, DD-RSH-CAM single point (8 atoms, 5×5×5 k-mesh): 13 s on 16 vCPUs (AMD EPYC).", "Our DFT code, r²SCAN single point (8 atoms, 5×5×5 k-mesh): 7 s on 4 vCPUs (AMD EPYC).", "Our DFT code, HSE06 single point (8 atoms, 5×5×5 k-mesh): 13 s on 16 vCPUs (AMD EPYC).", "Our DFT code, r²SCAN single point with band energies (8 atoms, 245 k-points, bands at 4 k-points): 8 s on 4 vCPUs (AMD EPYC).", "Our DFT code, r²SCAN DFPT Γ-point phonons, permittivity and Born charges with their ground state (8 atoms, 147 k-points, further k-points of its own for the field's response): 83 s on 4 vCPUs (Intel Xeon Platinum 8488C).", "pydefect, finite-size charge corrections, 9 runs: 2 to 3 s each on 4 vCPUs, summing to 20 s.", "Its runs, timed or not, include those on the perfect crystal, and the semilocal search for the defect's structures."]}}